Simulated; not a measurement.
{"formula": "CdBiSb", "space_group": "C2", "property": "Mössbauer parameters", "of": {"nucleus": "121Sb"}, "method": {"name": "r²SCAN+rVV10", "program": "dft", "known_error": "In our tests its isomer shifts missed 16 measured ones by 0.5 mm/s on average, and its quadrupole couplings missed 83 measured ones of various elements, three of them Sb's, by 10% in the median."}, "notes": ["The parameters are for atoms at rest. Velocities are for the γ ray of 37.13 keV. The coupling is eQVzz, for the ground level's tabulated quadrupole moment Q of −543 mb (Stone, IAEA, INDC(NDS)-0833, 2021).", "The isomer shift is against InSb, from the density at the nucleus by a straight line that is fitted to the measured shifts of 16 sites. In our tests that line put InSb itself at +0.47 mm/s, and not at zero. How well it ranks similar crystals hasn't been tested.", "Spin–orbit coupling is left out, which can move the gradients at and beside Bi and Sb. In our tests it moved some heavy elements' by next to nothing, and Bi's in Bi₂Se₃ by over half."], "structure": {"cell": {"a": 4.702, "b": 12.471, "c": 6.32, "beta": 95.57}, "sites": [["Cd", "4c", 0.0053, 0, 0.2537], ["Bi", "4c", 0.0666, 0.6664, 0.7427], ["Sb", "4c", 0.0476, 0.354, 0.2318]], "relaxed_in": "r²SCAN+rVV10", "starting_structure": "a calculated one from the Alexandria database"}, "values": {"sites": {"Sb": {"isomer_shift_mm_per_s": -1.93, "quadrupole_coupling_mm_per_s": 5.98, "Vzz_1e21_V_per_m2": -13.6, "asymmetry": 0.76, "Vzz_axis": "at 23° to its shortest bond (to Cd)"}}}, "ground_state": {"method": "r²SCAN+rVV10", "program": "dft", "energy_above_hull_meV_per_atom": 103, "magnetic_order": "none"}, "notes_on_the_results": {"notes": ["By Löwdin's projections, Sb's valence shell holds 1.82 s and 3.58 p electrons, of which the p orbital along the axis of Vzz holds 1.37 electrons, and the two across it 1.10 each on average. These counts move charge from anions to cations, so they compare only between sites with like neighbours, and to about 0.03 electron. In our tests such counts followed large changes of a gradient, but not always those of about 10%. In a few test crystals an s electron was worth about −19 mm/s of shift, and a p electron +1.", "The remaining notes are on the crystal's structure and ground state.", "Spin–orbit coupling takes the ground state's density of states at the Fermi level from 0.10 to 0.13 per eV per atom."]}, "run_times": {"this_property": ["r²SCAN+rVV10 single point with electric field gradients, 2 runs (6 atoms): 24 s (1,050 k-points) and 46 s (2,400 k-points) on 16 vCPUs (AMD EPYC).", "r²SCAN+rVV10 single point (6 atoms, 480 k-points): 21 s on 16 vCPUs (AMD EPYC).", "Together these used 24 vCPU-minutes."]}}